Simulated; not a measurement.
{"formula": "HfTiO4", "space_group": "I-4m2", "property": "surface energy and band edges", "of": {"face": "(0 0 1)", "terminations": ["O, with Hf at 0.55 Å beneath it as cut", "O, with Ti at 0.37 Å beneath it as cut"]}, "method": {"name": "r²SCAN on a slab, with HSE06 for the band edges that are marked so", "program": "dft", "known_error": "In our tests on ten faces, ionisation energies were on average 0.4 eV off in HSE06 and 0.8 in r²SCAN, and up to 1.1 and 1.7 too low (MgO), and seven faces' affinities 0.3 and 0.4 eV off on average, and up to 0.9 and 1.2; the surface energy is untested."}, "notes": ["The band edges are the crystal's own, and leave out the face's states in the gap, which either side may hold.", "The cut breaks 6.6 Hf–O (2.15 Å) and 6.6 Ti–O (1.97 Å) bonds per nm², for the two new faces together.", "The slab's two sides differ, so its energy and stress are their means, and any pair of numbers is in the order of the terminations.", "The slab is bare and stoichiometric. A learned potential (PET-OMat) chose its cut and starting positions, from which r²SCAN relaxed it, with its middle held. A reconstruction may have been missed.", "The values leave out spin–orbit coupling.", "The remaining notes are on the crystal's structure and ground state.", "The gap in r²SCAN is typically 20 to 30% too narrow, by our tests."], "values": {"mean_surface_energy_J_per_m2": 1.24, "ionisation_energy_eV": [6.88, 6.98], "electron_affinity_eV": [4.25, 4.35], "ionisation_energy_hse06_eV": [7.57, 7.66], "electron_affinity_hse06_eV": [3.8, 3.9], "filled_surface_states_above_valence_top_eV": 0.31, "mean_tensile_surface_stress_averaged_over_directions_N_per_m": 2.7, "outer_atoms_move_out_from_slab_middle_A": [{"O": 0.04}, {"O": 0.1}]}, "structure": {"cell": {"a": 3.889, "c": 10.081}, "sites": [["Hf", "2a", 0, 0, 0], ["Ti", "2c", 0, 0.5, 0.25], ["O", "4e", 0, 0, 0.2131], ["O", "4f", 0, 0.5, 0.0546]], "relaxed_in": "r²SCAN", "starting_structure": "a calculated one from the Open Quantum Materials Database", "slab": {"atoms": 24, "thickness_A": 20.2, "surface_cell": {"a": 3.89, "b": 3.89, "gamma": 90.0}}}, "ground_state": {"method": "r²SCAN", "program": "dft", "energy_above_hull_meV_per_atom": 46, "magnetic_order": "none"}, "notes_on_the_results": {"notes": ["The remaining notes are on the crystal's structure and ground state.", "Another structure of this formula, one from the Materials Project in space group P1, lies 17 meV per atom below the crystal."]}, "run_times": {"this_property": ["The learned potential PET-OMat, first guess at the structure, which DFT may not use (6 atoms): 9 s on 4 vCPUs (Intel Xeon).", "The learned potential PET-OMat, screening and relaxations of candidate slabs, 3 runs (at most 128 atoms): from 73 s (1 face) to 5.5 min (12 faces) on 16 vCPUs (AMD EPYC), summing to 8.0 min.", "r²SCAN relaxation in a fixed cell, 6 runs (cell with vacuum): from 10 s (18 atoms, 25 k-points, 5 steps) to 45 s (54 atoms, 10 k-points, 9 steps) on 16 vCPUs (AMD EPYC), summing to 2.2 min.", "r²SCAN single point, 11 runs: from 7 s (6 atoms, 180 k-points) to 43 s (36 atoms, 12 k-points, cell with vacuum) on 4 vCPUs (AMD EPYC), summing to 4.1 min.", "r²SCAN single point, 3 runs (cell with vacuum): from 22 s to 33 s (both of those: 36 atoms, 36 k-points) on 16 vCPUs, summing to 80 s.", "r²SCAN single point with band energies, 3 runs (cell with vacuum): from 22 s (24 atoms, 36 k-points, bands at 39 k-points) to 53 s (36 atoms, 36 k-points, bands at 43 k-points) on 16 vCPUs (AMD EPYC), summing to 2.1 min.", "r²SCAN single point with band energies (6 atoms, 147 k-points, bands at 1 k-point): 5 s on 4 vCPUs (AMD EPYC).", "HSE06 single point with band energies (6 atoms, 147 k-points, bands at 4 k-points): 11 s on 16 vCPUs (AMD EPYC).", "HSE06 single point, 3 runs (cell with vacuum): from 28 s (18 atoms, 16 k-points) to 74 s (36 atoms, 8 k-points) on 16 vCPUs (AMD EPYC), summing to 2.4 min.", "Together these used 4.6 vCPU-hours.", "These runs were for 3 cuts of its faces together."]}}